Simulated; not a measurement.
{"series": "Selective deposition: a molecule's loss from a layer of Hhfac [hexafluoroacetylacetone (enol)] on bare W(110), by each co-reactant", "what_changes": "the co-reactant", "about": "These values are gathered from the members' own records, and the series may have further members that aren't given here. A pair of members is compared in the methods that have both. The methods disagree on it if two put it in opposite orders, each by more than any stated margin, and it's otherwise too close to tell if one is within that margin. Signs are counted likewise. A percentage is null where the mean size is within the margin. Agreement between methods doesn't show that they're right.", "quantities": [{"quantity": "the energy of the fastest reaction's top, from the reactants, in eV", "methods_and_checks": ["Each member is the first loss from one small, full layer, of a molecule from its better-held half (or of the nearest pairs, for a disulfide). A molecule's going back as it came is left out of the losses by heat. Which sorts were searched depends on what lies near those molecules, such as a proton of the face's, so a difference between members may be their packings' doing. A lower path, or another reaction altogether, may exist. Plane-wave PAW DFT on slabs in the DFT code. Learned potentials proposed the structures, r²SCAN+rVV10 converged them, and any other method is a single point on those. Energies have no zero-point terms. The fastest of the searched reactions is taken for each member, by transition-state theory at 250 °C and 10 Pa, so its sort can change along the series. No rate can exceed the gas's collisions with a site. A star marks what is bound to the surface, and an amorphous face is one small patch, whose sites may not be typical. A product can fall back until its by-product leaves, or until a further step uses it up, which is assumed to take a second. An H atom that splits off an arriving molecule on a metal is assumed not to return. This method's transition states missed our check against measurements: r²SCAN+rVV10 put 18 of 19, mostly of small molecules on silicon and metals, lower against the gas than experiments do, and was off by 0.38 eV on average (76% of their mean size, or 3.7 decades in a rate at 250 °C), and rev-vdW-DF2 by 0.30 eV (59%). A second check judged r²SCAN+rVV10's mean errors by pass marks that we fixed beforehand. Its measurements are mostly of small molecules, and its desorptions mostly of weakly bound ones, near 200 K. The 55 free-energy barriers to desorption from metals were 22% off, mostly too high, which passes, but is no better than guessing one value for all (rev-vdW-DF2 was 30% off, mostly too low, and misses). Without Au and Ag r²SCAN+rVV10's error is 32%, which would miss. The 31 on bare oxides and graphite were 18% off, which passes (rev-vdW-DF2 was 29% off, and misses). The 20 prefactors of desorption were 1.5 decades off, mostly too high, which only just passes, but is no better than guessing one value for all. The 16 free-energy barriers to a first reaction on metals were 26% off, mostly too low, which misses (rev-vdW-DF2 was 26% off, mostly too low, and misses). The 14 free-energy barriers to a layer's decomposition on metals were 51% off, mostly too high, which misses, and is no better than guessing one value for all (rev-vdW-DF2 was 50% off, and misses). The worst was four times too high, in a perfect layer that left its fragments no free site, and 3 more layers gave no value. The 10 chances that a precursor reacts at a collision were 4.2 decades off, too high in 8, which misses, and is no better than guessing one value for all (rev-vdW-DF2 was 4.0 decades off, too high in 8, and misses). About half of those references are our estimates from the dose that saturates a face, whereas the calculation is for its best site. The 12 chances that H₂ or CH₄ reacts at a collision with a metal were 1.6 decades off, too high in 12, which passes (rev-vdW-DF2 was 1.0 decades off, too high in 10, and passes). The 43 full layers' densities were 27% off, which misses. On metals the outcome was right for 42 of 43 molecules that react on heating, and 18 of 27 that leave whole, which misses. Another 5 of its slowest cases hadn't ended. No rate was checked for a precursor of Mo, Ru or Hf, on a native oxide, or for any precursor on a layer. These are calculated steps on ideal slabs, and no forecast of whether or where a film grows, even where the methods agree. A rule that we built on such steps called 22 of 50 published cases of selective deposition rightly (44%), where always saying “no selectivity” gets 25."], "members": [{"member": "H₂ [hydrogen]", "note": "C₅HF₆O₂* + H₂ → Hhfac + H*. In r²SCAN+rVV10 its products lie 2.90 eV above that top, which can matter more to its rate. Its cell is the wider one. The bound molecule has a bond far longer than in the gas (H–H, by 21%), so it's only loosely called whole. ", "r²SCAN+rVV10": 0.74, "rev-vdW-DF2": 0.77, "optB88-vdW": 0.83}, {"member": "H₂O [water]", "note": "C₅HF₆O₂* + H₂O → Hhfac + OH*. In r²SCAN+rVV10 its products lie 3.52 eV above that top, which can matter more to its rate. Its cell is the wider one. ", "r²SCAN+rVV10": -0.49, "rev-vdW-DF2": -0.4, "optB88-vdW": -0.39}], "agreement": {"margin": 0.03, "all methods": {"on_each_member's_sign": {"agree": 2, "disagree": 0}, "on_each_pair's_order": {"agree": 1, "disagree": 0}}, "rev-vdW-DF2 against r²SCAN+rVV10": {"on_each_member's_sign": {"agree": 2, "disagree": 0}, "on_each_pair's_order": {"agree": 1, "disagree": 0}, "mean_difference": 0.06, "mean_absolute_difference_as_percent_of_the_mean_size": 9.8, "mean_absolute_difference_in_changes_between_members_as_percent_of_their_mean_size": 4.9}, "optB88-vdW against r²SCAN+rVV10": {"on_each_member's_sign": {"agree": 2, "disagree": 0}, "on_each_pair's_order": {"agree": 1, "disagree": 0}, "mean_difference": 0.095, "mean_absolute_difference_as_percent_of_the_mean_size": 15.4, "mean_absolute_difference_in_changes_between_members_as_percent_of_their_mean_size": 0.8}}}, {"quantity": "the fastest reaction's barrier from the bound molecule, in eV", "methods_and_checks": ["Each member is the first loss from one small, full layer, of a molecule from its better-held half (or of the nearest pairs, for a disulfide). A molecule's going back as it came is left out of the losses by heat. Which sorts were searched depends on what lies near those molecules, such as a proton of the face's, so a difference between members may be their packings' doing. A lower path, or another reaction altogether, may exist. Plane-wave PAW DFT on slabs in the DFT code. Learned potentials proposed the structures, r²SCAN+rVV10 converged them, and any other method is a single point on those. Energies have no zero-point terms. The fastest of the searched reactions is taken for each member, by transition-state theory at 250 °C and 10 Pa, so its sort can change along the series. No rate can exceed the gas's collisions with a site. A star marks what is bound to the surface, and an amorphous face is one small patch, whose sites may not be typical. A product can fall back until its by-product leaves, or until a further step uses it up, which is assumed to take a second. An H atom that splits off an arriving molecule on a metal is assumed not to return. This method's transition states missed our check against measurements: r²SCAN+rVV10 put 18 of 19, mostly of small molecules on silicon and metals, lower against the gas than experiments do, and was off by 0.38 eV on average (76% of their mean size, or 3.7 decades in a rate at 250 °C), and rev-vdW-DF2 by 0.30 eV (59%). A second check judged r²SCAN+rVV10's mean errors by pass marks that we fixed beforehand. Its measurements are mostly of small molecules, and its desorptions mostly of weakly bound ones, near 200 K. The 55 free-energy barriers to desorption from metals were 22% off, mostly too high, which passes, but is no better than guessing one value for all (rev-vdW-DF2 was 30% off, mostly too low, and misses). Without Au and Ag r²SCAN+rVV10's error is 32%, which would miss. The 31 on bare oxides and graphite were 18% off, which passes (rev-vdW-DF2 was 29% off, and misses). The 20 prefactors of desorption were 1.5 decades off, mostly too high, which only just passes, but is no better than guessing one value for all. The 16 free-energy barriers to a first reaction on metals were 26% off, mostly too low, which misses (rev-vdW-DF2 was 26% off, mostly too low, and misses). The 14 free-energy barriers to a layer's decomposition on metals were 51% off, mostly too high, which misses, and is no better than guessing one value for all (rev-vdW-DF2 was 50% off, and misses). The worst was four times too high, in a perfect layer that left its fragments no free site, and 3 more layers gave no value. The 10 chances that a precursor reacts at a collision were 4.2 decades off, too high in 8, which misses, and is no better than guessing one value for all (rev-vdW-DF2 was 4.0 decades off, too high in 8, and misses). About half of those references are our estimates from the dose that saturates a face, whereas the calculation is for its best site. The 12 chances that H₂ or CH₄ reacts at a collision with a metal were 1.6 decades off, too high in 12, which passes (rev-vdW-DF2 was 1.0 decades off, too high in 10, and passes). The 43 full layers' densities were 27% off, which misses. On metals the outcome was right for 42 of 43 molecules that react on heating, and 18 of 27 that leave whole, which misses. Another 5 of its slowest cases hadn't ended. No rate was checked for a precursor of Mo, Ru or Hf, on a native oxide, or for any precursor on a layer. These are calculated steps on ideal slabs, and no forecast of whether or where a film grows, even where the methods agree. A rule that we built on such steps called 22 of 50 published cases of selective deposition rightly (44%), where always saying “no selectivity” gets 25."], "members": [{"member": "H₂ [hydrogen]", "note": "C₅HF₆O₂* + H₂ → Hhfac + H*. In r²SCAN+rVV10 its products lie 2.90 eV above that top, which can matter more to its rate. Its cell is the wider one. The bound molecule has a bond far longer than in the gas (H–H, by 21%), so it's only loosely called whole. ", "r²SCAN+rVV10": 1.4, "rev-vdW-DF2": 1.27, "optB88-vdW": 1.26}, {"member": "H₂O [water]", "note": "C₅HF₆O₂* + H₂O → Hhfac + OH*. In r²SCAN+rVV10 its products lie 3.52 eV above that top, which can matter more to its rate. Its cell is the wider one. ", "r²SCAN+rVV10": 0.64, "rev-vdW-DF2": 0.6, "optB88-vdW": 0.64}], "agreement": {"margin": 0.03, "all methods": {"on_each_member's_sign": {"agree": 2, "disagree": 0}, "on_each_pair's_order": {"agree": 1, "disagree": 0}}, "rev-vdW-DF2 against r²SCAN+rVV10": {"on_each_member's_sign": {"agree": 2, "disagree": 0}, "on_each_pair's_order": {"agree": 1, "disagree": 0}, "mean_difference": -0.085, "mean_absolute_difference_as_percent_of_the_mean_size": 8.3, "mean_absolute_difference_in_changes_between_members_as_percent_of_their_mean_size": 11.8}, "optB88-vdW against r²SCAN+rVV10": {"on_each_member's_sign": {"agree": 2, "disagree": 0}, "on_each_pair's_order": {"agree": 1, "disagree": 0}, "mean_difference": -0.07, "mean_absolute_difference_as_percent_of_the_mean_size": 6.9, "mean_absolute_difference_in_changes_between_members_as_percent_of_their_mean_size": 18.4}}}, {"quantity": "the fastest reaction's effective free-energy barrier G at 250 °C and 10 Pa, in eV, such that its rate for a site is (kT/h) exp(−G/kT)", "methods_and_checks": ["Each member is the first loss from one small, full layer, of a molecule from its better-held half (or of the nearest pairs, for a disulfide). A molecule's going back as it came is left out of the losses by heat. Which sorts were searched depends on what lies near those molecules, such as a proton of the face's, so a difference between members may be their packings' doing. A lower path, or another reaction altogether, may exist. Plane-wave PAW DFT on slabs in the DFT code. Learned potentials proposed the structures, r²SCAN+rVV10 converged them, and any other method is a single point on those. Energies have no zero-point terms. The fastest of the searched reactions is taken for each member, by transition-state theory at 250 °C and 10 Pa, so its sort can change along the series. No rate can exceed the gas's collisions with a site. A star marks what is bound to the surface, and an amorphous face is one small patch, whose sites may not be typical. A product can fall back until its by-product leaves, or until a further step uses it up, which is assumed to take a second. An H atom that splits off an arriving molecule on a metal is assumed not to return. This method's transition states missed our check against measurements: r²SCAN+rVV10 put 18 of 19, mostly of small molecules on silicon and metals, lower against the gas than experiments do, and was off by 0.38 eV on average (76% of their mean size, or 3.7 decades in a rate at 250 °C), and rev-vdW-DF2 by 0.30 eV (59%). A second check judged r²SCAN+rVV10's mean errors by pass marks that we fixed beforehand. Its measurements are mostly of small molecules, and its desorptions mostly of weakly bound ones, near 200 K. The 55 free-energy barriers to desorption from metals were 22% off, mostly too high, which passes, but is no better than guessing one value for all (rev-vdW-DF2 was 30% off, mostly too low, and misses). Without Au and Ag r²SCAN+rVV10's error is 32%, which would miss. The 31 on bare oxides and graphite were 18% off, which passes (rev-vdW-DF2 was 29% off, and misses). The 20 prefactors of desorption were 1.5 decades off, mostly too high, which only just passes, but is no better than guessing one value for all. The 16 free-energy barriers to a first reaction on metals were 26% off, mostly too low, which misses (rev-vdW-DF2 was 26% off, mostly too low, and misses). The 14 free-energy barriers to a layer's decomposition on metals were 51% off, mostly too high, which misses, and is no better than guessing one value for all (rev-vdW-DF2 was 50% off, and misses). The worst was four times too high, in a perfect layer that left its fragments no free site, and 3 more layers gave no value. The 10 chances that a precursor reacts at a collision were 4.2 decades off, too high in 8, which misses, and is no better than guessing one value for all (rev-vdW-DF2 was 4.0 decades off, too high in 8, and misses). About half of those references are our estimates from the dose that saturates a face, whereas the calculation is for its best site. The 12 chances that H₂ or CH₄ reacts at a collision with a metal were 1.6 decades off, too high in 12, which passes (rev-vdW-DF2 was 1.0 decades off, too high in 10, and passes). The 43 full layers' densities were 27% off, which misses. On metals the outcome was right for 42 of 43 molecules that react on heating, and 18 of 27 that leave whole, which misses. Another 5 of its slowest cases hadn't ended. No rate was checked for a precursor of Mo, Ru or Hf, on a native oxide, or for any precursor on a layer. These are calculated steps on ideal slabs, and no forecast of whether or where a film grows, even where the methods agree. A rule that we built on such steps called 22 of 50 published cases of selective deposition rightly (44%), where always saying “no selectivity” gets 25."], "members": [{"member": "H₂ [hydrogen]", "note": "C₅HF₆O₂* + H₂ → Hhfac + H*. In r²SCAN+rVV10 its products lie 2.90 eV above that top, which can matter more to its rate. In r²SCAN+rVV10 that rate is 10^-30.6 s⁻¹. Its cell is the wider one. The bound molecule has a bond far longer than in the gas (H–H, by 21%), so it's only loosely called whole. ", "r²SCAN+rVV10": 4.53, "rev-vdW-DF2": 3.8, "optB88-vdW": 3.93}, {"member": "H₂O [water]", "note": "C₅HF₆O₂* + H₂O → Hhfac + OH*. In r²SCAN+rVV10 its products lie 3.52 eV above that top, which can matter more to its rate. In r²SCAN+rVV10 that rate is 10^-21.5 s⁻¹. Its cell is the wider one. ", "r²SCAN+rVV10": 3.59, "rev-vdW-DF2": 3.12, "optB88-vdW": 3.22}], "agreement": {"margin": 0.05, "all methods": {"on_each_member's_sign": {"agree": 2, "disagree": 0}, "on_each_pair's_order": {"agree": 1, "disagree": 0}}, "rev-vdW-DF2 against r²SCAN+rVV10": {"on_each_member's_sign": {"agree": 2, "disagree": 0}, "on_each_pair's_order": {"agree": 1, "disagree": 0}, "mean_difference": -0.6, "mean_absolute_difference_as_percent_of_the_mean_size": 14.8, "mean_absolute_difference_in_changes_between_members_as_percent_of_their_mean_size": 27.7}, "optB88-vdW against r²SCAN+rVV10": {"on_each_member's_sign": {"agree": 2, "disagree": 0}, "on_each_pair's_order": {"agree": 1, "disagree": 0}, "mean_difference": -0.485, "mean_absolute_difference_as_percent_of_the_mean_size": 11.9, "mean_absolute_difference_in_changes_between_members_as_percent_of_their_mean_size": 24.5}}}]}